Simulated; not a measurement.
{"formula": "Ba2Pd2Ga", "space_group": "Immm", "property": "plasma frequency and Fermi velocity", "method": {"name": "r²SCAN", "program": "The DFT code and BoltzTraP2 26.3.1", "known_error": "In our tests on 28 metals, its plasma frequencies missed the measured ones by 13% in the median and were mostly too high, most of all in the magnets Fe and FeSn, at 1.7 and 2.6 times the measured."}, "notes": ["BoltzTraP2 interpolated the bands from 605 irreducible k-points. The sums over the Fermi surface are at 300 K, without spin–orbit coupling. The plasma frequency is Drude's, unscreened. All electrons are taken to have one mean free path λ, which isn't calculated. Correlations that make electrons heavier are left out."], "caution": "The crystal's structure or ground state is in some doubt; see the notes after the results.", "structure": {"cell": {"a": 4.416, "b": 5.97, "c": 10.209}, "sites": [["Ba", "4i", 0, 0, 0.3118], ["Pd", "4g", 0, 0.2335, 0], ["Ga", "2b", 0, 0.5, 0.5]], "relaxed_in": "r²SCAN", "starting_structure": "a calculated one from the Alexandria database"}, "values": {"plasma_frequency_eV": 3.17, "rms_fermi_velocity_1e5_m_per_s": 4.1, "resistivity_times_mean_free_path_1e-16_ohm_m2": 23.3, "lowest_plasma_frequency_eV": 1.78, "highest_plasma_frequency_eV": 4.18, "resistivity_times_mean_free_path_along_best_axis_1e-16_ohm_m2": 15.6, "resistivity_times_mean_free_path_along_worst_axis_1e-16_ohm_m2": 59.4}, "ground_state": {"method": "r²SCAN", "program": "dft", "energy_above_hull_meV_per_atom": 49, "magnetic_order": "none"}, "notes_on_the_results": {"notes": ["The plasma frequency is 4.18 eV along a, 3.08 along b and 1.78 along c, with a root mean square of 3.17. On their own k-mesh, these sums have 0.62 states per eV and atom at the Fermi level.", "The resistivity times λ is 15.6 × 10⁻¹⁶ Ω m² along a, 20.9 along b and 59.4 along c, with a harmonic mean of 23.3.", "The remaining notes are on the crystal's structure and ground state.", "Another structure of this formula, one built by analogy with a form of Ca₂Pd₂Ga, in space group C2/c, lies 25 meV per atom below the crystal."]}, "run_times": {"this_property": ["r²SCAN single point with band energies (5 atoms, 320 k-points, bands at 112 k-points): 30 s on 4 vCPUs (Intel Xeon).", "r²SCAN single point with band energies, 4 runs (5 atoms, 320 k-points): from 10 s (bands at 605 k-points) to 21 s (bands at 320 k-points) on 16 vCPUs (Intel Xeon), summing to 53 s.", "BoltzTraP2, band interpolation and Boltzmann transport, 3 runs (5 atoms, 4 bands): from 4 s (112 irreducible k-points) to 6 s (605 irreducible k-points) on 4 vCPUs (AMD EPYC), summing to 14 s.", "Together these used 17 vCPU-minutes."]}}